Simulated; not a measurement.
{"formula": "SbSe2", "space_group": "R-3m", "property": "Mössbauer parameters", "of": {"nucleus": "121Sb"}, "method": {"name": "r²SCAN+rVV10", "program": "dft", "known_error": "In our tests its isomer shifts missed 16 measured ones by 0.5 mm/s on average, and its quadrupole couplings missed 83 measured ones of various elements, three of them Sb's, by 10% in the median."}, "notes": ["The parameters are for atoms at rest. Velocities are for the γ ray of 37.13 keV. The coupling is eQVzz, for the ground level's tabulated quadrupole moment Q of −543 mb (Stone, IAEA, INDC(NDS)-0833, 2021). A site's number counts its element's sites in the structure's order.", "The isomer shift is against InSb, from the density at the nucleus by a straight line that is fitted to the measured shifts of 16 sites. In our tests that line put InSb itself at +0.47 mm/s, and not at zero. How well it ranks similar crystals hasn't been tested.", "Spin–orbit coupling is left out, which can move the gradients at and beside Sb. In our tests it moved some heavy elements' by next to nothing, and Bi's in Bi₂Se₃ by over half."], "values": {"sites": {"Sb1": {"isomer_shift_mm_per_s": -3.77, "quadrupole_coupling_mm_per_s": -0.97, "Vzz_1e21_V_per_m2": 2.21, "asymmetry": 0, "Vzz_axis": "along c"}, "Sb2": {"isomer_shift_mm_per_s": -3.95, "quadrupole_coupling_mm_per_s": -0.99, "Vzz_1e21_V_per_m2": 2.26, "asymmetry": 0, "Vzz_axis": "along c"}}, "mean_isomer_shift_mm_per_s": -3.86}, "structure": {"cell": {"a": 3.844, "c": 37.536}, "sites": [["Sb", "3a", 0, 0, 0], ["Sb", "3b", 0, 0, 0.5], ["Se", "6c", 0, 0, 0.1222], ["Se", "6c", 0, 0, 0.2891]], "relaxed_in": "r²SCAN+rVV10", "starting_structure": "a calculated one from the Alexandria database"}, "ground_state": {"method": "r²SCAN+rVV10", "program": "dft", "energy_above_hull_meV_per_atom": 62, "magnetic_order": "none"}, "notes_on_the_results": {"notes": ["By Löwdin's projections, Sb1's valence shell holds 1.75 s and 2.54 p electrons, of which the p orbital along the axis of Vzz holds 0.83 electrons, and the two across it 0.86 each on average; Sb2's valence shell holds 1.76 s and 2.54 p electrons, of which the p orbital along the axis of Vzz holds 0.82 electrons, and the two across it 0.86 each on average. These counts move charge from anions to cations, so they compare only between sites with like neighbours, and to about 0.03 electron. In our tests an imbalance of under 0.2 electron followed the gradient poorly. In a few test crystals an s electron was worth about −19 mm/s of shift, and a p electron +1.", "The remaining notes are on the crystal's structure and ground state.", "The crystal lies 62 meV per atom above another structure of this formula, one built by analogy with a form of BiSe₂, in space group C2/m."]}, "run_times": {"this_property": ["r²SCAN+rVV10 single point with electric field gradients, 2 runs (6 atoms): 10 s (1,352 k-points) and 17 s (2,646 k-points) on 16 vCPUs (AMD EPYC).", "r²SCAN+rVV10 single point (6 atoms, 675 k-points): 18 s on 4 vCPUs (AMD EPYC).", "Together these used 8.4 vCPU-minutes."]}}